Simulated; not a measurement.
{"material": "amorphous Bi₆₉Si₁₆Nb₁₅ oxide", "nominal_atomic_percent": {"Bi": 25.27, "Nb": 5.49, "O": 63.37, "Si": 5.86}, "how_its_cells_were_made": "The learned potential PET-MAD-S 1.6 cooled 6 melts of about 101 atoms (starting temperature 3400 to 4200 K) at 76 to 93 K/ps, with its pressure corrected to DFT's, to 45% of their starting temperature, and then to 300 K in a few ps. VASP, in r²SCAN+rVV10 without spin, then relaxed each glass's atoms and volume at 0 K. Springs kept the hot anions from pairing. So fast a quench leaves more disorder than a real glass has, and the composition may really crystallise or unmix.", "cell": "Number 4 of 6. One cell's values scatter about the glass's.", "atoms_in_the_cell": {"Bi": 26, "Nb": 6, "O": 66, "Si": 6}, "structure": {"method": "A learned potential's quench, last relaxed in r²SCAN+rVV10 by our DFT code.", "cubic_cell_side_angstrom": 11.816, "positions_angstrom": {"Bi": [[0.84, 7.38, 5.75], [3.31, 6.2, 3.38], [9.28, 9.13, 4.76], [3.95, 5.97, 8.98], [7.56, 2.54, 7.64], [3.04, 10.34, 4.76], [4.78, 11.72, 8.06], [3.63, 3.24, 1.38], [0.77, 0.76, 3.31], [11.75, 8.97, 1.81], [6.82, 0.51, 4.93], [2.17, 11.52, 11.02], [7.8, 9.95, 8.44], [6.14, 5.46, 0.28], [4.89, 8.88, 10.72], [1.36, 3.07, 10.1], [7.8, 6.52, 8.44], [1.49, 3.61, 6.08], [5.54, 8.11, 6.28], [7.14, 0.49, 10.95], [9.5, 6.13, 2.97], [9.98, 2.56, 4.8], [10.8, 8.76, 10.04], [6.87, 3.92, 3.53], [10.03, 4.76, 11.71], [1.6, 6.09, 0.28]], "Nb": [[6.36, 8.61, 2.91], [7.98, 8.74, 11.78], [2.23, 9.17, 8.29], [11.71, 11.16, 6.71], [4.59, 2.91, 10.11], [10.33, 1.02, 8.83]], "O": [[7.8, 2.22, 2.6], [7.55, 8.02, 6.9], [10.14, 11.2, 5.86], [2.76, 7.75, 1.86], [4.64, 9.54, 2.42], [6.59, 9.6, 4.48], [6.97, 8.35, 10.01], [1.05, 11.29, 5.06], [2.84, 1.02, 3.47], [9.39, 8.24, 8.6], [2.07, 10.19, 2.71], [5.61, 6.49, 7.76], [10.04, 4.76, 9.59], [10.46, 2.19, 2.58], [2.05, 7.43, 7.54], [4.72, 0.84, 5.3], [8.47, 1.02, 9.44], [7.34, 10.16, 1.52], [0.21, 0.99, 7.58], [6.49, 7.86, 0.87], [10.52, 10.96, 8.57], [6.05, 10.94, 9.69], [3.03, 9.87, 0.3], [11.71, 6.82, 9.88], [3.27, 2.92, 8.78], [1.11, 9.48, 9.76], [0.3, 4.34, 11.66], [9.62, 2.18, 7.41], [10.91, 4.23, 5.8], [9.13, 7.38, 11.49], [5.87, 1.7, 9.45], [7.0, 0.48, 7.06], [9.85, 6.65, 5.12], [0.44, 2.32, 4.63], [5.6, 7.15, 3.63], [3.87, 8.28, 8.96], [9.17, 10.86, 3.42], [1.74, 5.49, 5.17], [9.71, 9.59, 1.11], [4.53, 6.72, 10.95], [8.5, 5.09, 6.89], [2.87, 10.41, 7.0], [3.49, 1.36, 11.18], [7.71, 5.29, 1.93], [5.03, 2.38, 3.15], [2.55, 8.26, 4.8], [0.79, 4.6, 8.72], [3.01, 4.12, 11.14], [9.12, 2.86, 0.29], [5.69, 9.89, 7.38], [5.5, 4.47, 9.58], [8.38, 10.35, 10.77], [11.13, 8.63, 3.74], [11.2, 1.61, 10.27], [2.06, 5.04, 2.05], [10.87, 6.14, 7.46], [3.32, 3.17, 5.02], [0.44, 9.42, 7.17], [8.97, 4.34, 4.07], [3.3, 10.74, 9.49], [4.74, 5.1, 1.85], [7.34, 2.53, 5.41], [8.28, 7.96, 3.14], [11.67, 6.96, 1.26], [5.4, 3.2, 0.14], [9.04, 0.41, 1.16]], "Si": [[9.13, 2.0, 1.67], [8.83, 10.77, 1.87], [3.15, 9.34, 1.83], [11.32, 5.57, 8.93], [3.97, 1.9, 4.28], [9.94, 5.47, 6.25]]}}, "density": {"method": "The volume that VASP's r²SCAN+rVV10 gave after the learned potential's quench.", "known_error": "It was 4% from the measured density (root mean square) in 45 oxide glasses and dense films.", "g_per_cm3": 7.26}, "thermal_conductivity": {"method": "Calculated by the harmonic theory of Allen and Feldman, in r²SCAN+rVV10 without spin, by our plane-wave PAW DFT code. That relaxed the cell's atoms again at its volume, to 0.003 eV/Å, and found its force constants by perturbation theory, at 500 eV and Γ. They were interpolated to 4×4×4 wavevectors, with the long-ranged forces of the Born charges. A mode's diffusivity sums its couplings to the others by the heat flux, and we gave that sum's delta function a Gaussian's standard deviation of 0.88 meV, which is four spacings of the lower half of the modes. The modes have Bose–Einstein statistics, and the structure is frozen at every temperature. Anharmonicity, the long free paths of sound waves, any electrons' heat and a film's interfaces are left out.", "known_error": "It usually reads low, and it failed its check on films. For about 55 bulk oxide glasses at room temperature, it gave a median 0.8 of the measured value, and 0.65 to 1.1 for eight in ten. About a quarter of those were measured as diffusivities, which we multiplied by our own heat capacities. For 19 oxide and nitride films the median was 0.8 too, but that range was 0.5 to 1.6, and it predicted the changes between one laboratory's films no better than assuming none. In–Zn and In–Ga–Zn oxides read 0.45 to 0.75, and no oxide of Hf or Zr could be checked. Other temperatures are nearly unchecked, and the cold values can be much lower still, as Si₃N₄'s was at 100 K.", "at_300_k_w_per_m_k": 0.494, "along_x_y_and_z_at_300_k_w_per_m_k": [0.541, 0.489, 0.452], "by_temperature_w_per_m_k": {"100 K": 0.279, "150 K": 0.363, "200 K": 0.423, "250 K": 0.465, "300 K": 0.494, "400 K": 0.53, "500 K": 0.551, "600 K": 0.563}}, "dielectric_response": {"method": "Perturbation theory in r²SCAN+rVV10 by our DFT code, on a shifted 2×2×2 mesh, with the ions' part from the harmonic modes at Γ. One soft mode can dominate that part in a cell.", "known_error": "These weren't themselves checked against measurements. In 356 oxide cells both constants were a median 2% above those of a method in VASP, whose static constant erred by about 25% against measured oxides. That one was 1.6 to 1.8 times too high for five of nine films with much La or Zr, and only 0.4 to 0.6 of the four highest measured constants, those of Nb₂O₅, SrTa₂O₆, LaLuO₃ and a bismuth borate.", "electronic_dielectric_constant": 4.66, "static_dielectric_constant": 25.7, "mean_born_charges_e": {"Bi": 4.04, "Nb": 5.5, "O": -2.42, "Si": 3.6}}, "run_times": ["r²SCAN+rVV10 relaxation, perturbation theory with a field and Allen–Feldman sums in our DFT code (104 atoms): 841 s on 16 vCPUs (AMD EPYC)."]}